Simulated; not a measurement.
{"formula": "Cd3TeS2", "space_group": "Fdd2", "property": "phonon spectrum", "method": {"name": "harmonic phonons by finite displacements in r²SCAN+rVV10", "program": "The DFT code for the forces and phonopy 4.13 for the interpolation, with our own scripts for the force constants and sums", "known_error": "In our tests of r²SCAN on insulators without moments, the highest optical frequency at Γ, without any longitudinal shift, was typically 1.3% from the measured one (91 crystals) and the entropy at 298 K 1.2% (62), with nine in ten within about 6 and 4%, but one soft polar mode was 30% too low."}, "notes": ["The force constants are from frozen waves at 5 distinct wavevectors, on a superlattice that is at least 14 Å across.", "The LO–TO splitting is from Born charges and ε∞ found by perturbation theory with r²SCAN.", "The optical frequencies at Γ are without the shift of the longitudinal modes.", "The sums over the modes are given whether or not the crystal survives to each temperature, and leave out anharmonicity and thermal expansion.", "An instability between the calculated wavevectors could be missed, as could a weak one to a uniform strain.", "The Debye temperature is that of a Debye spectrum with the same mean frequency, and can lie far from the usual one, which rests on the sound waves.", "The dispersion's lines are in the reciprocal axes of the conventional cell, and run from Γ up to the wave that doubles the primitive cell. A point with * is interpolated, which is least sure for the lowest branches, and can make a real mode imaginary. At ζ = 0 the longitudinal modes have their shift for that direction.", "Wavevectors q are in the reciprocal axes of the conventional cell. After ≡ comes the shortest equivalent one.", "The values leave out spin–orbit coupling.", "The remaining notes are on the crystal's structure and ground state.", "Without spin–orbit coupling, a narrow gap in r²SCAN+rVV10 of a compound of Sb, Te, Hg or Tl can be too wide as well as too narrow."], "values": {"has_imaginary_modes": false, "highest_frequency_cm-1": 294, "optical_frequencies_at_gamma_cm-1": [28, 30, 36, 37, 39, 39, 40, 42, 44, 44, 46, 50, 51, 51, 53, 55, 57, 58, 62, 63, 67, 69, 87, 91, 119, 119, 120, 124, 126, 128, 129, 134, 143, 145, 148, 148, 149, 149, 149, 151, 154, 156, 156, 157, 159, 238, 240, 241, 242, 251, 253, 255, 258, 259, 260, 261, 262, 265, 268, 269, 271, 274, 276, 276, 277, 278, 279, 285, 291], "highest_longitudinal_frequency_at_gamma_cm-1": 294, "frequencies_at_zone_boundary_cm-1": {"q = (0, 1, 0)": [16, 16, 26, 26, 32, 32, 33, 33, 39, 39, 43, 43, 46, 46, 50, 50, 53, 53, 56, 56, 61, 61, 65, 65, 66, 66, 112, 112, 120, 120, 126, 126, 128, 128, 139, 139, 148, 148, 149, 149, 150, 150, 154, 154, 155, 155, 161, 161, 238, 238, 245, 245, 255, 255, 255, 255, 260, 260, 263, 263, 268, 268, 273, 273, 275, 275, 277, 277, 280, 280, 293, 293], "q = (1/2, 1/2, 1/2)": [27, 30, 32, 34, 36, 38, 39, 42, 42, 43, 44, 48, 49, 51, 52, 53, 53, 57, 60, 60, 62, 64, 65, 67, 88, 91, 97, 102, 116, 117, 118, 121, 124, 126, 129, 130, 147, 148, 149, 151, 152, 152, 153, 154, 158, 159, 159, 160, 242, 246, 251, 253, 254, 255, 257, 258, 259, 261, 262, 263, 269, 270, 271, 272, 275, 275, 279, 280, 282, 283, 284, 288], "q = (1, 0, 0) ≡ (0, 1, 1)": [31, 31, 33, 33, 35, 35, 38, 38, 41, 41, 42, 42, 43, 43, 49, 49, 51, 51, 52, 52, 53, 53, 62, 62, 99, 99, 102, 102, 112, 112, 127, 127, 129, 129, 133, 133, 150, 150, 151, 151, 152, 152, 154, 154, 155, 155, 159, 159, 244, 244, 249, 249, 255, 255, 256, 256, 258, 258, 263, 263, 268, 268, 271, 271, 275, 275, 277, 277, 282, 282, 284, 284], "q = (0, 0, 1)": [33, 33, 33, 33, 36, 36, 38, 38, 39, 39, 42, 42, 44, 44, 48, 48, 49, 49, 51, 51, 57, 57, 61, 61, 94, 94, 115, 115, 117, 117, 118, 118, 119, 119, 141, 141, 148, 148, 151, 151, 153, 153, 154, 154, 155, 155, 159, 159, 244, 244, 252, 252, 252, 252, 256, 256, 257, 257, 264, 264, 268, 268, 270, 270, 276, 276, 277, 277, 282, 282, 283, 283]}, "dispersion_cm-1": {"(ζ, 0, 0)": {"ζ = 0": [0, 0, 0, 28, 30, 36, 37, 39, 39, 40, 42, 44, 44, 46, 49, 51, 51, 53, 55, 57, 58, 62, 63, 67, 69, 87, 91, 119, 119, 120, 124, 126, 128, 129, 134, 143, 145, 148, 149, 149, 149, 151, 155, 155, 156, 157, 159, 161, 240, 241, 242, 250, 253, 255, 256, 259, 259, 261, 262, 265, 268, 269, 271, 273, 274, 276, 276, 277, 278, 285, 287, 291], "ζ = 1/2*": [22, 34, 35, 36, 38, 38, 40, 40, 43, 44, 45, 45, 47, 47, 51, 53, 56, 58, 59, 60, 61, 62, 65, 65, 69, 103, 104, 108, 109, 110, 111, 123, 123, 128, 134, 134, 146, 149, 149, 150, 151, 152, 153, 154, 158, 158, 160, 160, 244, 247, 251, 253, 254, 255, 256, 258, 258, 261, 265, 265, 267, 270, 272, 272, 275, 276, 279, 280, 282, 282, 285, 285], "ζ = 1": [31, 31, 33, 33, 35, 35, 38, 38, 41, 41, 42, 42, 43, 43, 49, 49, 51, 51, 52, 52, 53, 53, 62, 62, 99, 99, 102, 102, 112, 112, 127, 127, 129, 129, 133, 133, 150, 150, 151, 151, 152, 152, 154, 154, 155, 155, 159, 159, 244, 244, 249, 249, 255, 255, 256, 256, 258, 258, 263, 263, 268, 268, 271, 271, 275, 275, 277, 277, 282, 282, 284, 284]}, "(0, ζ, 0)": {"ζ = 0": [0, 0, 0, 28, 30, 36, 37, 39, 39, 40, 42, 44, 44, 46, 49, 51, 51, 53, 55, 58, 58, 62, 63, 67, 69, 87, 91, 119, 119, 120, 124, 126, 128, 129, 134, 143, 148, 148, 149, 149, 149, 151, 152, 155, 156, 157, 159, 162, 238, 241, 241, 251, 253, 255, 257, 258, 259, 261, 262, 265, 268, 269, 271, 271, 274, 276, 277, 278, 279, 280, 291, 294], "ζ = 1/2*": [8, 14, 23, 25, 33, 34, 36, 37, 37, 39, 40, 43, 44, 45, 46, 50, 54, 55, 57, 58, 61, 62, 64, 66, 67, 72, 102, 118, 119, 120, 125, 125, 128, 129, 136, 142, 148, 148, 149, 149, 150, 150, 153, 155, 155, 156, 160, 162, 238, 240, 243, 248, 255, 255, 256, 257, 259, 261, 263, 264, 268, 268, 272, 273, 274, 276, 277, 277, 279, 280, 291, 294], "ζ = 1": [16, 16, 26, 26, 32, 32, 33, 33, 39, 39, 43, 43, 46, 46, 50, 50, 53, 53, 56, 56, 61, 61, 65, 65, 66, 66, 112, 112, 120, 120, 126, 126, 128, 128, 139, 139, 148, 148, 149, 149, 150, 150, 154, 154, 155, 155, 161, 161, 238, 238, 245, 245, 255, 255, 255, 255, 260, 260, 263, 263, 268, 268, 273, 273, 275, 275, 277, 277, 280, 280, 293, 293]}, "(0, 0, ζ)": {"ζ = 0": [0, 0, 0, 28, 30, 36, 37, 39, 39, 40, 42, 44, 44, 46, 49, 51, 51, 53, 55, 57, 58, 62, 63, 67, 69, 87, 91, 119, 119, 120, 124, 126, 128, 129, 134, 143, 145, 148, 149, 149, 149, 151, 154, 156, 157, 157, 159, 159, 238, 240, 242, 251, 251, 253, 258, 259, 259, 259, 261, 262, 268, 269, 271, 274, 276, 276, 277, 278, 279, 285, 291, 291], "ζ = 1/2*": [19, 24, 28, 29, 33, 33, 37, 40, 40, 42, 43, 44, 45, 45, 46, 51, 53, 53, 53, 56, 57, 57, 61, 62, 62, 103, 104, 117, 118, 118, 120, 124, 125, 127, 136, 137, 147, 149, 151, 151, 152, 153, 154, 154, 155, 156, 159, 160, 242, 242, 245, 251, 252, 252, 258, 258, 259, 260, 260, 263, 268, 269, 273, 273, 275, 276, 277, 277, 279, 284, 288, 289], "ζ = 1": [33, 33, 33, 33, 36, 36, 38, 38, 39, 39, 42, 42, 44, 44, 48, 48, 49, 49, 51, 51, 57, 57, 61, 61, 94, 94, 115, 115, 117, 117, 118, 118, 119, 119, 141, 141, 148, 148, 151, 151, 153, 153, 154, 154, 155, 155, 159, 159, 244, 244, 252, 252, 252, 252, 256, 256, 257, 257, 264, 264, 268, 268, 270, 270, 276, 276, 277, 277, 282, 282, 283, 283]}}, "density_of_states": {"bin_width_cm-1": 20, "percent_of_modes": [0, 10, 18, 6, 2, 6, 8, 16, 1, 0, 0, 0, 13, 15, 5]}, "mean_frequency_cm-1": 149, "mean_frequency_by_element_cm-1": {"Cd": 97, "Te": 112, "S": 244}, "debye_temperature_of_the_mean_frequency_K": 285, "widest_gap_cm-1": 76, "branch_groups": [{"branches": 48, "range_cm-1": [0, 162], "kinetic_energy_percent": {"Cd": 70, "Te": 25}}, {"branches": 24, "range_cm-1": [238, 294], "kinetic_energy_percent": {"S": 89, "Cd": 11}}], "zero_point_energy_meV_per_atom": 27.6, "vibrational_free_energy_meV_per_atom": {"50 K": 26, "100 K": 19, "200 K": -6, "298 K": -43, "600 K": -198, "1000 K": -463}, "vibrational_entropy_J_per_K_mol_atoms": {"50 K": 8.0, "100 K": 17.3, "200 K": 31.1, "298 K": 40.2, "600 K": 57.1, "1000 K": 69.7}, "isochoric_heat_capacity_J_per_K_mol_atoms": {"50 K": 10.2, "100 K": 16.9, "200 K": 22.1, "298 K": 23.6, "600 K": 24.6, "1000 K": 24.8}, "isochoric_specific_heat_at_298_K_J_per_g_K": 0.267, "mean_on_site_force_constant_N_per_m": {"Cd": 89, "Te": 116, "S": 120}, "rms_displacement_along_one_axis_at_298_K_Å": {"Cd": 0.145, "Te": 0.132, "S": 0.125}, "rms_displacement_along_one_axis_at_0_K_Å": {"Cd": 0.048, "Te": 0.043, "S": 0.054}, "rms_displacement_by_axis_at_298_K_Å": {"Cd": {"a": 0.148, "b": 0.143, "c": 0.144}, "Te": {"a": 0.134, "b": 0.129, "c": 0.132}, "S": {"a": 0.129, "b": 0.122, "c": 0.123}}}, "structure": {"cell": {"a": 8.579, "b": 25.74, "c": 12.114}, "sites": [["Cd", "16b", 0.0005, 0.2406, 0], ["Cd", "16b", 0.0184, 0.4186, 0.5164], ["Cd", "16b", 0.0182, 0.0783, 0.511], ["Te", "16b", 0.0017, 0.3295, 0.1331], ["S", "8a", 0, 0, 0.1355], ["S", "8a", 0, 0, 0.6361], ["S", "16b", 0.0006, 0.164, 0.1334]], "relaxed_in": "r²SCAN+rVV10", "starting_structure": "a calculated one from the Alexandria database"}, "ground_state": {"method": "r²SCAN+rVV10", "program": "dft", "energy_above_hull_meV_per_atom": 23, "magnetic_order": "none"}, "notes_on_the_results": {"notes": ["The zone's boundary is listed only where a wave doubles the cell. The softest mode there has 64% of its kinetic energy on Cd, 25% on Te and 11% on S, and moves the atoms mostly along a."]}, "run_times": {"this_property": ["r²SCAN+rVV10 single point, 166 runs: from 32 s (24 atoms, 72 k-points) to 4.6 min (48 atoms, 36 k-points) on 16 vCPUs (AMD EPYC), summing to 5.5 h.", "r²SCAN DFPT permittivity and Born charges with their ground state (24 atoms, 48 k-points, further k-points of its own for the field's response): 3.5 min on 16 vCPUs (AMD EPYC).", "phonopy, phonon spectrum and thermal properties from given force constants (24 atoms): 9 s on 4 vCPUs (Intel Xeon).", "phonopy, phonon density of states from given force constants (24 atoms): 2 s on 4 vCPUs (Intel Xeon).", "phonopy, phonon dispersion from given force constants (24 atoms): 2 s on 4 vCPUs (Intel Xeon).", "Together these used 88 vCPU-hours."]}}